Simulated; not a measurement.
{"formula": "Ti3CS3", "space_group": "P2_1/m", "property": "band gap", "method": {"name": "HSE06, without phonons or spin–orbit coupling", "program": "dft", "known_error": "In our tests HSE06 closed several narrow gaps, of up to 0.3 eV, and an optical one of 0.75 eV. A zero can also be false where the real crystal has a lower symmetry."}, "notes": ["The calculation keeps the crystal's symmetry, so it could miss a gap that needs orbitals or charges to order, or atoms to pair."], "structure": {"cell": {"a": 6.842, "b": 3.29, "c": 9.484, "beta": 90.79}, "sites": [["Ti", "2e", 0.1, 0.25, 0.3895], ["Ti", "2e", 0.119, 0.25, 0.8446], ["Ti", "2e", 0.6763, 0.25, 0.3777], ["C", "2e", 0.1181, 0.25, 0.6215], ["S", "2e", 0.1318, 0.25, 0.1281], ["S", "2e", 0.6225, 0.25, 0.6259], ["S", "2e", 0.6308, 0.25, 0.1306]], "relaxed_in": "r²SCAN", "starting_structure": "a calculated one from the Alexandria database"}, "values": {"band_gap_eV": 0.0}, "ground_state": {"method": "r²SCAN", "program": "dft", "energy_above_hull_meV_per_atom": 50, "band_gap_eV": 0.0, "magnetic_order": "none"}, "notes_on_the_results": {"notes": ["The valence and conduction bands overlap, by at least 0.23 eV."]}, "run_times": {"this_property": ["HSE06 single point with band energies (14 atoms, 72 k-points, bands at 13 k-points): 30 s on 16 vCPUs (AMD EPYC).", "HSE06 single point (14 atoms, 72 k-points): 25 s on 16 vCPUs (AMD EPYC).", "Together these used 15 vCPU-minutes."]}}